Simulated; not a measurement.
{"formula": "YbAuSi", "space_group": "Imm2", "property": "electric field gradients and quadrupole couplings", "method": {"name": "r²SCAN", "program": "dft", "known_error": "These runs use's own PAW data, which differ from the ground state's."}, "notes": ["The gradients are for atoms at rest. Vzz is the tensor's principal value of largest size. A coupling is the size of eQVzz/h, for the isotope's tabulated quadrupole moment Q (Stone, IAEA, INDC(NDS)-0833, 2021). A site's number counts its element's sites in the structure's order.", "Spin–orbit coupling is left out, which can move the gradients at and beside Yb and Au. In our tests it moved some heavy elements' by next to nothing, and Bi's in Bi₂Se₃ by over half.", "The remaining notes are on the crystal's structure and ground state.", "r²SCAN binds trivalent Yb too weakly, by about 0.6 eV for each Yb atom beyond its usual error, and divalent YbCl₂ by 0.4, in our tests against measurement. It also puts Yb's filled 4f levels too high, which narrows the gap of a compound of divalent Yb or closes it."], "caution": "Some of these results are doubtful; see the notes after them.", "structure": {"cell": {"a": 4.4, "b": 7.039, "c": 7.563}, "sites": [["Yb", "2a", 0, 0, 0], ["Yb", "2b", 0, 0.5, 0.07], ["Au", "4d", 0, 0.2231, 0.3706], ["Si", "4d", 0, 0.3165, 0.7014]], "relaxed_in": "r²SCAN", "starting_structure": "a measured one from the Crystallography Open Database"}, "values": {"sites": {"Yb1": {"Vzz_1e21_V_per_m2": null}, "Yb2": {"Vzz_1e21_V_per_m2": null}, "Au": {"Vzz_1e21_V_per_m2": 35.9, "asymmetry": 0.12, "Vzz_axis": "at 90° to its shortest bond (to Si)", "isotope": "197Au", "quadrupole_coupling_size_MHz": 475, "highest_NQR_line_MHz": 238}, "Si": {"Vzz_1e21_V_per_m2": 2.49, "asymmetry": 0.01}}}, "ground_state": {"method": "r²SCAN", "program": "dft", "energy_above_hull_meV_per_atom": 0, "magnetic_order": "none"}, "notes_on_the_results": {"notes": ["In 10²¹ V/m², Vzz comes out as +6.45 (asymmetry 0.49) at Yb1 and +4.52 (asymmetry 0.52) at Yb2. That isn't given as a value, since the f shell may be partly filled, and this calculation can't be relied on for which of its orbitals are filled.", "Among the atoms of Au, Vzz lies along 2 different directions.", "By Löwdin's projections in the DFT code, Au's d orbitals hold 9.53 electrons, and dxy + dx²−y² − (dxz + dyz)/2 − dz² is −0.06, with z along the axis of Vzz. These counts move charge from anions to cations, so they compare only between sites with like neighbours, and to about 0.03 electron. A positive imbalance makes Vzz more positive, but uneven p orbitals, which aren't counted, often outweigh it.", "The gradient at Au is less sure than the known error says. Those of linear gold(I) were 11 to 38% too small, and those of square-planar gold(III) up to 1.9 mm/s off, most of all where the measured one is near zero.", "At Si, a coarser mesh of k-points may change the gradient by up to a quarter, or by 0.04 × 10²¹ V/m² where it is small.", "The remaining notes are on the crystal's structure and ground state.", "Spin–orbit coupling takes the ground state's density of states at the Fermi level from 0.52 to 1.14 per eV per atom. So large a change may come from a sharp peak, and is then unreliable."]}, "run_times": {"this_property": ["r²SCAN single point with electric field gradients (6 atoms, 3,600 k-points): 4.1 min on 4 vCPUs (Intel Xeon).", "r²SCAN single point with electric field gradients on a coarser k-mesh as a check (6 atoms, 2,048 k-points): 46 s on 4 vCPUs (Intel Xeon).", "r²SCAN single point (6 atoms, 768 k-points): 48 s on 4 vCPUs (AMD EPYC).", "Together these used 23 vCPU-minutes."]}}